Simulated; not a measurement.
{"formula": "RbTl2ZnBr5", "space_group": "I4/mcm", "property": "orbital make-up of the electronic states", "method": {"name": "r²SCAN+rVV10, with Löwdin's projections of the states", "program": "our DFT code", "known_error": "In our tests on 61 crystals, our DFT code and VASP agreed within 0.05 eV on a centre and 1 point on a share nine times in ten, but another choice of orbitals often changes a share by 10 to 60% of itself, and typically moves a centre by 0.1 eV, or by 0.3 for an early metal's d and 0.7 for a metal's p."}, "notes": ["Our DFT code projects the states on free atoms' orbitals, made orthogonal by Löwdin's method, and our own script averages over energy, so counts and shares are approximate.", "A shell's centre is the mean energy of the middle 80% of its filled states, over all its element's atoms, and its marks are the means around their 10% and 90% points. Its count includes its share of the bonds, so a formally empty shell has one too.", "In our tests against measurement (in arXiv:1505.05245 and arXiv:2007.11150), r²SCAN put the d states of Zn and Cd 1.6 to 3.2 eV too high.", "Energies are from the valence-band top, and states are counted down to −17 eV. A shell may have gaps between its marks, so its centre is a mean and needn't be a level. Weight in a distant band can pull a mark far out, and the centre too.", "The shares of the highest filled and the lowest empty state are means over any states that are degenerate with them. Those within 0.3 eV can differ, since a flatter band nearby can outweigh that state.", "The rest of the states lies in shells that aren't named, such as most elements' outer s, or in no orbital, as between the atoms. Most metals' empty p shells aren't projected on, so their neighbours' counts and shares take in part of that weight.", "These states are calculated without spin–orbit coupling, which would split Br 4p, Rb 4p and Tl 6p.", "The remaining notes are on the crystal's structure and ground state.", "Without spin–orbit coupling, the gap in r²SCAN+rVV10 of a halide of Tl or Pb is typically about 10% too narrow.", "With spin–orbit coupling a gap in r²SCAN+rVV10 is usually too narrow, so it needn't be nearer the real one than the gap without."], "values": {"filled_shells": {"Rb 4p": {"electrons_per_atom": 6.0, "centre_eV": -9.6, "lower_mark_eV": -9.6, "upper_mark_eV": -9.6}, "Tl 6s": {"electrons_per_atom": 1.9, "centre_eV": -3.46, "lower_mark_eV": -5.0, "upper_mark_eV": -0.4}, "Tl 6p": {"electrons_per_atom": 0.8, "centre_eV": null, "lower_mark_eV": null, "upper_mark_eV": -1.0}, "Zn 3d": {"electrons_per_atom": 10.0, "centre_eV": -6.08, "lower_mark_eV": -6.2, "upper_mark_eV": -5.4}, "Br 4p": {"electrons_per_atom": 5.5, "centre_eV": -1.71, "lower_mark_eV": -3.8, "upper_mark_eV": -0.6}}, "shares_within_0.3_eV_of_the_valence_band_top_percent": {"Br 4p": 75, "Tl 6s": 21, "Tl 6p": 3, "the rest": 1}, "shares_within_0.3_eV_of_the_conduction_band_bottom_percent": {"Tl 6p": 58, "Br 4p": 12, "Tl 6s": 1, "the rest": 28}, "shares_of_the_highest_filled_state_percent": {"Br 4p": 71, "Tl 6s": 27, "Tl 6p": 1, "the rest": 1}, "shares_of_the_lowest_empty_state_percent": {"Tl 6p": 60, "Br 4p": 16, "the rest": 24}}, "structure": {"cell": {"a": 8.674, "c": 15.08}, "sites": [["Rb", "4a", 0, 0, 0.25], ["Tl", "8h", 0.1533, 0.6533, 0], ["Zn", "4b", 0, 0.5, 0.25], ["Br", "4c", 0, 0, 0], ["Br", "16l", 0.1543, 0.6543, 0.3482]], "relaxed_in": "r²SCAN+rVV10", "starting_structure": "a calculated one from the Alexandria database"}, "ground_state": {"method": "r²SCAN+rVV10", "program": "our DFT code", "energy_above_hull_meV_per_atom": 0, "magnetic_order": "none"}, "notes_on_the_results": {"notes": ["Part of Tl 6p lies far down, among the s bands, which pull its lower mark down to −14.2 eV, and can pull its centre too, which comes out at −4.39 eV, so neither is given as a value.", "The highest energy at which Rb 4p holds most of the states is −9.50 eV, and the next band begins 3.30 eV above that."]}, "run_times": {"this_property": ["Our DFT code, r²SCAN+rVV10 single point with density of states (18 atoms, 4×4×4 k-mesh, 8×8×8 k-mesh for the density of states): 17 s on 16 vCPUs (AMD EPYC)."]}}